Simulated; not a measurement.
{"formula": "TaNiRhCu", "space_group": "I-4m2", "property": "relaxed structure and formation energy", "method": {"name": "r²SCAN", "program": "dft", "known_error": "On alloys and other crystals with few anions or none in our tests, it missed measured formation enthalpies by 0.05 eV per atom and volumes by 1.5% on average. Its competing phases and elements may have used any of our builds. Put on one zero, their energies agreed within 0.13 meV per atom in nine of ten, but about one magnetic run in fifty ended in another state."}, "notes": ["A learned potential took the relaxation's first steps, and DFT finished it. No distortion of lower symmetry was looked for, except any that an order of spins or orbitals brings, so the crystal may be unstable against one.", "The values with spin–orbit coupling rest on a further run, with no atom moved. All the others leave it out.", "The hull is built from a list of measured and predicted phases of these elements, in the same method. Most of those were relaxed by a learned potential and then loosely by DFT, which in a few left the potential's cell as it was.", "In our tests the cohesive energies of 22 transition metals missed by 0.4 eV per atom on average, and a compound carries its elements' errors in proportion.", "The states at the Fermi level are averaged over about 0.1 eV.", "The formation energy is relative to bcc Ta, ferromagnetic fcc Ni, fcc Rh and fcc Cu.", "Our list of phases has no other structure of this formula, so none was compared."], "structure": {"cell": {"a": 3.812, "c": 7.296}, "sites": [["Ta", "2a", 0, 0, 0], ["Ni", "2c", 0, 0.5, 0.25], ["Rh", "2d", 0, 0.5, 0.75], ["Cu", "2b", 0, 0, 0.5]], "relaxed_in": "r²SCAN", "before_relaxation": {"source": "a calculated one from the Alexandria database", "space_group": "I-4m2", "cell": {"a": 3.842, "c": 7.401}, "sites": [["Ta", "2a", 0, 0, 0], ["Ni", "2c", 0, 0.5, 0.25], ["Rh", "2d", 0, 0.5, 0.75], ["Cu", "2b", 0, 0, 0.5]]}}, "values": {"formation_energy_eV_per_atom": -0.362, "energy_above_hull_meV_per_atom": 4, "cohesive_energy_eV_per_atom": 5.85, "band_gap_eV": 0.0, "states_at_fermi_level_per_eV_per_atom": 0.44, "unenhanced_sommerfeld_coefficient_mJ_per_K2_per_mol_of_atoms": 1.04, "density_g_per_cm3": 12.72, "volume_Å3_per_atom": 13.25, "magnetic_order": "none", "formation_energy_with_spin_orbit_eV_per_atom": -0.365, "band_gap_with_spin_orbit_eV": 0.0, "states_at_fermi_level_with_spin_orbit_per_eV_per_atom": 0.44, "dimensions_of_bonding": 3, "is_polar": false, "nearest_neighbours_Å": {"Ni–Cu": 2.64, "Ta–Ni": 2.64, "Ta–Rh": 2.64}, "neighbours": {"Ta": "4 Ni at 2.64 Å, 4 Rh at 2.64 Å and 4 Cu at 2.70 Å [cuboctahedron]", "Ni": "4 Ta at 2.64 Å, 4 Cu at 2.64 Å and 4 Rh at 2.70 Å [cuboctahedron]", "Rh": "4 Ta at 2.64 Å, 4 Cu at 2.64 Å and 4 Ni at 2.70 Å [cuboctahedron]", "Cu": "4 Ni at 2.64 Å, 4 Rh at 2.64 Å and 4 Ta at 2.70 Å [cuboctahedron]"}, "shortest_distances_of_other_pairs_Å": {"Ta–Ta": 3.81, "Ni–Ni": 3.81, "Rh–Rh": 3.81, "Cu–Cu": 3.81}, "lowest_mixture_of_other_formulas": [{"formula": "TaRh2Cu", "space_group": "I4/mmm", "share_of_atoms": 0.467, "formation_energy_eV_per_atom": -0.489, "structure_is_from": "Alexandria"}, {"formula": "TaNi3", "space_group": "I4/mmm", "share_of_atoms": 0.333, "formation_energy_eV_per_atom": -0.341, "structure_is_from": "the Materials Project"}, {"formula": "Cu", "share_of_atoms": 0.133}, {"formula": "Ta3Rh", "space_group": "Pm-3n", "share_of_atoms": 0.067, "formation_energy_eV_per_atom": -0.364, "structure_is_by_analogy": true}], "energy_above_that_mixture_meV_per_atom": 4}, "notes_on_the_results": {"notes": ["No lower state came from starting with parallel or opposed spins."]}, "run_times": {"relaxation_and_ground_state": ["The learned potential PET-OMat, first guess at the structure, which DFT may not use (4 atoms): 7 s on 4 vCPUs (Intel Xeon).", "r²SCAN single point, 8 runs: from 7 s (4 atoms, 200 k-points, spin-polarised) to 24 s (8 atoms, 300 k-points, spin-polarised, light settings) on 4 vCPUs (AMD EPYC), summing to 1.8 min.", "r²SCAN relaxation (4 atoms, 800 k-points, 6 steps): 13 s on 4 vCPUs (AMD EPYC).", "r²SCAN relaxation (4 atoms, 3,888 k-points, 3 steps): 13 s on 16 vCPUs (AMD EPYC).", "r²SCAN single point with band energies (4 atoms, 800 k-points, bands at 336 k-points): 24 s on 4 vCPUs (AMD EPYC).", "r²SCAN single point with density of states (4 atoms, 15×15×15 k-mesh): 25 s on 4 vCPUs (AMD EPYC).", "r²SCAN+SOC single point with density of states (4 atoms, 15×15×15 k-mesh): 26 s on 16 vCPUs (AMD EPYC).", "Together these used 22 vCPU-minutes."]}}